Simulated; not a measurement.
{"formula": "NiRu3P8", "space_group": "P2/m", "property": "relaxed structure and formation energy", "method": {"name": "r²SCAN", "program": "dft", "known_error": "On compounds other than oxides and halides in our tests, it missed measured formation enthalpies by 0.06 eV per atom and volumes by 1.6% on average. Its competing phases and elements may have used one too. Put on one zero, their energies agreed within 0.13 meV per atom in nine of ten, but about one magnetic run in fifty ended in another state."}, "notes": ["A learned potential took the relaxation's first steps, and DFT finished it. No distortion of lower symmetry was looked for, except any that an order of spins or orbitals brings, so the crystal may be unstable against one.", "The hull is built from a list of measured and predicted phases of these elements, in the same method. Most of those were relaxed by a learned potential and then loosely by DFT, which in a few left the potential's cell as it was.", "In our tests the cohesive energies of 22 transition metals missed by 0.4 eV per atom on average, and a compound carries its elements' errors in proportion.", "The states at the Fermi level are averaged over about 0.1 eV.", "A label such as Ru1 counts that element's sites, in the structure's order.", "The formation energy is relative to ferromagnetic fcc Ni, hcp Ru and black P (measured enthalpies usually start from red P or else from white P, which lies higher).", "Our list of phases has no other structure of this formula, so none was compared."], "values": {"formation_energy_eV_per_atom": -0.588, "energy_above_hull_meV_per_atom": 40, "cohesive_energy_eV_per_atom": 4.81, "band_gap_eV": 0.0, "states_at_fermi_level_per_eV_per_atom": 0.31, "unenhanced_sommerfeld_coefficient_mJ_per_K2_per_mol_of_atoms": 0.74, "density_g_per_cm3": 5.87, "volume_Å3_per_atom": 14.37, "magnetic_order": "none", "dimensions_of_bonding": 3, "is_polar": false, "nearest_neighbours_Å": {"P–P": 2.22, "Ni–P": 2.29, "Ru–P": 2.34}, "neighbours": {"Ni": "6 P (2 at 2.29 and 4 at 2.31 Å) [NiP₆ octahedron, angles 79 to 101°]", "Ru1 and Ru2": "6 P at 2.34 to 2.37 Å and 2 Ru at 2.94 Å [RuP₆ octahedron, angles 77 to 103°]", "P1": "1 P at 2.22 Å, 1 Ni at 2.29 Å and 2 Ru at 2.37 Å", "P2 and P4": "1 P at 2.22 Å and 3 Ru at 2.34 to 2.37 Å", "P3": "1 P at 2.23 Å, 2 Ni at 2.31 Å and 1 Ru at 2.34 Å"}, "shortest_distances_of_other_pairs_Å": {"Ni–Ni": 2.94}, "lowest_mixture_of_other_formulas": [{"formula": "RuP2", "space_group": "Pnnm", "share_of_atoms": 0.45, "formation_energy_eV_per_atom": -0.69, "structure_is_from": "the Materials Project"}, {"formula": "RuP3", "space_group": "P-1", "share_of_atoms": 0.4, "formation_energy_eV_per_atom": -0.606, "structure_is_from": "the Materials Project"}, {"formula": "Ni5P4", "space_group": "P6_3mc", "share_of_atoms": 0.15, "formation_energy_eV_per_atom": -0.504, "structure_is_from": "the Materials Project"}], "energy_above_that_mixture_meV_per_atom": 40}, "structure": {"cell": {"a": 5.042, "b": 2.937, "c": 11.643, "beta": 90.08}, "sites": [["Ni", "1a", 0, 0, 0], ["Ru", "1c", 0, 0, 0.5], ["Ru", "2n", 0.4976, 0.5, 0.7544], ["P", "2m", 0.1623, 0, 0.1834], ["P", "2m", 0.1631, 0, 0.6887], ["P", "2n", 0.3265, 0.5, 0.9408], ["P", "2n", 0.3367, 0.5, 0.4358]], "relaxed_in": "r²SCAN", "before_relaxation": {"source": "a calculated one, made by putting other elements into a structure from the Materials Project or the Crystallography Open Database and relaxing it with the learned potential PET-OMat", "space_group": "P2/m", "cell": {"a": 5.059, "b": 2.939, "c": 11.665, "beta": 90.03}, "sites": [["Ni", "1a", 0, 0, 0], ["Ru", "1c", 0, 0, 0.5], ["Ru", "2n", 0.4994, 0.5, 0.7545], ["P", "2m", 0.162, 0, 0.1836], ["P", "2m", 0.165, 0, 0.6871], ["P", "2n", 0.3259, 0.5, 0.9397], ["P", "2n", 0.3365, 0.5, 0.4353]]}}, "notes_on_the_results": {"notes": ["Through its 6 P, Ni shares edges with 2 Ni, and corners with 8 Ru. Through its 6 P, Ru1 shares edges with 2 Ru, and corners with 8 Ru (Ru–P–Ru 123 to 124°). Through its 6 P, Ru2 shares edges with 2 Ru, and corners with 4 Ni and 4 Ru (Ru–P–Ru 123 to 124°).", "No lower state came from starting with parallel or opposed spins."]}, "run_times": {"relaxation_and_ground_state": ["The learned potential PET-OMat, first guess at the structure, which DFT may not use (12 atoms): 10 s on 4 vCPUs (AMD EPYC).", "r²SCAN single point, 5 runs (12 atoms): from 11 s (180 k-points, light settings) to 22 s (48 k-points, spin-polarised) on 4 vCPUs (AMD EPYC), summing to 75 s.", "r²SCAN single point, 9 runs: from 8 s (12 atoms, 180 k-points, spin-polarised, light settings) to 17 s (24 atoms, 100 k-points, spin-polarised, light settings) on 16 vCPUs (AMD EPYC), summing to 1.8 min.", "r²SCAN relaxation, 2 runs (12 atoms): 12 s (504 k-points, 4 steps) and 15 s (216 k-points, 6 steps) on 16 vCPUs (AMD EPYC).", "r²SCAN single point with band energies (12 atoms, 264 k-points, bands at 337 k-points): 14 s on 16 vCPUs (AMD EPYC).", "Together these used 45 vCPU-minutes."]}}